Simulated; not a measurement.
{"formula": "RbAmS2", "space_group": "R-3m", "property": "band gap", "method": {"name": "HSE06, without phonons or spin–orbit coupling", "program": "our DFT code", "known_error": "We have no test on such magnets, and in our tests on four magnetic dioxides of actinides HSE06 missed the measured gap by 0.3 eV on average."}, "notes": ["The least direct gap is taken within one spin.", "With americium this gap may depend on the code: in our one test, of its diiodide, VASP's was 0.4 eV narrower than our DFT code's.", "HSE06's band edges were sought on its k-mesh, at points where the ground state's bands lie at or near their edges, and where its own levels pointed to a narrower gap. So a place that symmetry doesn't fix is usually taken from those bands, and is only rough.", "HSE06 with spin–orbit coupling isn't set up here for magnets.", "Spin–orbit coupling, which is left out, splits a partly filled f shell, and may change this gap markedly.", "Coordinates of k are in the reciprocal axes of the conventional cell.", "The remaining notes are on the crystal's structure and ground state.", "Nearly all the compounds of Am from which the hull is built are copies of like elements' compounds, so a missing competing phase is likelier than usual.", "A partly filled 5f shell has several states in r²SCAN, and a calculation can end in one that is up to 0.1 eV per atom above the lowest, with another gap and another ranking of the magnetic orders. In our tests against measurement, r²SCAN bound trivalent americium too weakly, by about 0.8 eV for each Am atom, and tetravalent by 0.4. So it can make americium divalent where it really isn't.", "The ground state's moments on americium are the spins alone, without the orbital moments that spin–orbit coupling brings. In trivalent americium, the usual kind, the orbital moment cancels the spin, so americium may really have no moment.", "r²SCAN puts the filled 5f levels of americium too high and the empty ones too low, which can close a gap, and then makes its magnetic order unreliable.", "r²SCAN+rVV10 can give a metal moments that are too large, or that the real one lacks, and can choose the wrong order."], "caution": "The crystal's structure or ground state is in some doubt; see the notes after the results.", "structure": {"cell": {"a": 4.17, "c": 22.522}, "sites": [["Rb", "3a", 0, 0, 0], ["Am", "3b", 0, 0, 0.5], ["S", "6c", 0, 0, 0.231]], "relaxed_in": "r²SCAN+rVV10", "starting_structure": "a guess, made by putting other elements into another crystal's structure, with its cell estimated from like compounds, by learned potentials and a fit to DFT's volumes"}, "values": {"band_gap_eV": 1.42, "gap_type": "indirect", "valence_top_at": "Γ", "conduction_bottom_at": "near k = (0.33, 0.34, 0.5)", "least_direct_gap_eV": 2.1, "least_direct_gap_at": "zone-boundary point k = (0, 0, 1.5)", "band_gap_with_spin_orbit_eV": null}, "ground_state": {"method": "r²SCAN+rVV10", "program": "our DFT code", "energy_above_hull_meV_per_atom": 0, "band_gap_eV": 0.0, "band_gap_with_spin_orbit_eV": 0.0, "magnetic_order": "ferromagnetic", "kind_of_order_is_decided_in_this_method": false}, "notes_on_the_results": {"notes": ["Both edges belong to the majority spin.", "The structure was relaxed as a metal's, since r²SCAN+rVV10 leaves it no gap.", "The remaining notes are on the crystal's structure and ground state.", "The magnetic order is undecided, since the lowest states are too close to rank with confidence."]}, "run_times": {"this_property": ["Our DFT code, HSE06 single point with band energies, 2 runs (4 atoms, 196 k-points, bands at 4 k-points, spin-polarised): 2.3 min each on 16 vCPUs (Intel Xeon).", "Our DFT code, PBEsol+U single point, 2 runs (4 atoms, 25 k-points, spin-polarised): 3 to 7 s each on 4 vCPUs (Intel Xeon).", "Our DFT code, PBEsol+U search for the lowest filling of the orbitals (4 atoms, 25 k-points, spin-polarised, light settings): 25 s on 4 vCPUs (Intel Xeon).", "Together these used 76 vCPU-minutes."]}}